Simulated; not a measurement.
{"formula": "Ag2SO4", "space_group": "Fddd", "property": "relaxed structure and ground state", "method": {"name": "r²SCAN+rVV10", "program": "dft", "in_general": "The crystal is relaxed with density functional theory in a plane-wave PAW code, using r²SCAN+rVV10, with spin. That is r²SCAN, a meta-GGA functional, with the nonlocal rVV10 term for dispersion forces. DFT starts from a learned potential's guess (PET-MAD or PET-OMat) where that lies near the starting structure, and from the starting structure too where the guess goes far. A few collinear magnetic orders are tried wherever a moment survives, and the relaxation keeps the starting symmetry unless such an order lowers it. All this is at 0 K, for perfectly ordered crystals, without zero-point energy, spin–orbit coupling or a Hubbard U."}, "values": {"volume_Å3_per_atom": 13.38, "density_g_per_cm3": 5.53, "formation_energy_eV_per_atom": -1.013, "cohesive_energy_eV_per_atom": 3.99, "band_gap_eV": 1.64, "least_direct_gap_eV": 1.9, "magnetic_order": "none"}, "structure": {"origin_choice": 2, "cell": {"a": 5.522, "b": 10.814, "c": 12.546}, "sites": [["Ag", "16f", 0.125, 0.427, 0.125], ["S", "8a", 0.125, 0.125, 0.125], ["O", "32h", 0.0279, 0.2945, 0.4437]], "relaxed_in": "r²SCAN+rVV10", "starting_structure": "a measured one from the Crystallography Open Database", "before_relaxation": {"space_group": "Fddd", "origin_choice": 2, "cell": {"a": 5.796, "b": 10.224, "c": 12.667}, "sites": [["Ag", "16f", 0.125, 0.4437, 0.125], ["S", "8a", 0.125, 0.125, 0.125], ["O", "32h", 0.0192, 0.2888, 0.4429]]}}, "measured": ["Measured at an unlisted temperature: a = 5.796 Å, b = 10.224 Å and c = 12.667 Å (Brese et al., Journal of Solid State Chemistry, 1990; COD 1509700). The relaxed volume is 0.2% smaller. In the measured cell, the relaxed fractional coordinates put every atom within 0.18 Å of its measured place."], "notes_on_the_results": {"notes": ["Relaxed Ag₂SO₄: space group Fddd, 14 atoms in the primitive cell, 13.38 Å³ per atom, 5.53 g/cm³", "Neighbours: Ag has 6 O (2 at 2.36, 2 at 2.46 and 2 at 2.68 Å) and 2 Ag at 2.98 Å. S has 4 O at 1.49 Å. O has 1 S at 1.49 Å and 3 Ag (1 at 2.36, 1 at 2.46 and 1 at 2.68 Å).", "Formation energy: −1.013 eV per atom, from fcc Ag (space group Fm-3m), orthorhombic S₈ (space group Fddd) and O₂ molecules.", "Magnetism: no moments survive from a start with parallel spins.", "Band gap (r²SCAN+rVV10): 1.64 eV, indirect, from a point near k = (0, 0, 0.85) to Γ. The least direct gap is 1.90 eV, at Γ. Here k is in the reciprocal axes of the conventional cell."]}, "run_times": {"this_calculation": ["r²SCAN+rVV10 single point, 2 runs (14 atoms): 15 s (4×4×4 k-mesh, spin-polarised) and 29 s (240 k-points) on 4 vCPUs (Intel Xeon).", "r²SCAN+rVV10 relaxation (14 atoms, 4×4×4 k-mesh, 8 steps): 7 s on 16 vCPUs (AMD EPYC).", "r²SCAN+rVV10 single point with band energies (14 atoms, 4×4×4 k-mesh, bands at 77 k-points): 6 s on 16 vCPUs (AMD EPYC).", "r²SCAN+rVV10 single point with band energies, 2 runs (14 atoms, 4×4×4 k-mesh): 10 s (bands at 9 k-points) and 10 s (bands at 7 k-points) on 4 vCPUs (Intel Xeon).", "Together these used 7.7 vCPU-minutes."]}}